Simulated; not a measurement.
{"material": "amorphous SiO₂/largely crystalline HfO₂ with an oxide layer of 75% Dy and 25% Sr", "family": "dipole layers between amorphous silica and largely crystalline hafnia", "design": {"dopant": "Dy", "codopant": "Sr", "share": 25}, "added_cations_1e14_per_cm2": {"Dy": 5.44, "Sr": 1.81}, "method": "Learned potentials made this structure. NEP89 quenched the two films, and PET-MAD relaxed them, and then, with every mass set to 25 u, melted the middle of the stack at 5000 K, held it at 3200 K for 4.5 ps, cooled it to 1400 K in 9 ps and then to 100 K, and relaxed it. r²SCAN in our DFT code at 500 eV (PAW, Γ point, dipole correction) then relaxed it for up to 12 steps, towards 0.12 eV/Å. Atoms tagged 0 stayed where the potentials put them, and those tagged 2 moved as one body. The undoped stacks' and crystalline oxides' values were calculated beforehand in our DFT code, with the same PAW files. A threshold shift is the vacuum step of a blank, which is the same stack with a layer of HfO₂, less this stack's. The learned potential is poor for open 4f shells, so it melted Y in place of Dy, and only the DFT relaxation tells the two apart. There Dy is trivalent, with its 4f electrons held in the core, so their levels are left out of the gap.", "check_against_measurements": "This method missed its check: for six elements, differences between mean shifts were 0.32 V off, where 0.25 was allowed and predicting no change gives 0.44. That supports a large change's direction, and not its size. The other quantities are unchecked. Measured with Dy alone, in other stacks: about −0.25 V from a 1 nm cap, of which an unknown share reached the interface (Van Elshocht et al., Journal of Vacuum Science and Technology B 27, 209, 2009). Measured with Sr alone, in other stacks: the most negative of five caps of unknown dose (Kirsch et al., Applied Physics Letters, 2008), whose shifts were 0.25 to 0.6 V in size (Sivasubramani et al., VLSI Symposium 2007).", "limits": "There is no silicon channel, gate metal or fixed charge, and the layer was put at the interface by hand. The potentials have no explicit long-range electrostatics. PET-MAD's energies favour large dipoles more than r²SCAN's do, so it probably exaggerates differences between layers. The slab's free faces can set its gap. The melt's height is fixed by an assumed volume for each oxide, which the added thickness mostly repeats.", "note": "This is one small glass. Its step scatters from glass to glass by 0.6 to 1.2 V, depending on the layer, so only the mean of many is a prediction. A state's shares are as our DFT code divides it among the atoms, and another division would give other shares.", "caution": "Some of these results are doubtful; see the notes after them.", "zero_of_the_shifts": "The blank only adds HfO₂ to HfO₂, which should shift nothing, yet its vacuum step lies 0.26 ± 0.05 V from that of the stack with no layer, for an unknown cause. So the zero of these shifts is unsure by about that much, and those from the blank were mostly more negative than the measured ones.", "threshold_shift_of_all_cells_V": {"mean": -0.654, "standard_error": 0.077, "cells": 128, "mean_from_the_stack_with_no_layer": -0.39}, "r2SCAN": {"vacuum_step_hafnia_less_silica_eV": -1.639, "slab_gap_eV": 3.751, "highest_filled_state_shares": {"Si": 0.04, "O": 0.94, "Hf": 0.0, "Dy": 0.0, "Sr": 0.02}, "lowest_empty_state_shares": {"Si": 0.0, "O": 0.39, "Hf": 0.6, "Dy": 0.0, "Sr": 0.0}, "threshold_shift_V": 0.234, "largest_force_left_eV_per_angstrom": 0.052, "dopants": {"Dy": {"effective_coordination_number": 5.42, "oxygen_bond_angstrom": 2.273, "share_of_its_oxygens_on_Si": 0.4, "share_of_its_oxygens_on_Hf": 0.64}, "Sr": {"effective_coordination_number": 5.75, "oxygen_bond_angstrom": 2.542, "share_of_its_oxygens_on_Si": 0.31, "share_of_its_oxygens_on_Hf": 0.69}}, "Si_O_Si_bridges": 42, "oxygens_on_one_Si": 11, "O_O_bonds": 0}, "structure_from_the_learned_potentials": {"cell_angstrom": [10.5, 10.5, 29.0], "elements": "Si O Si O O Si Si O Si O O O O Si O Si O O O O Si O Si O O Si Si Si O O O O Si O O Si O O O Si O O O Si O Si O O O O O O O Si Si O O O O O O O Si Si Si O Si O O Si O O O Hf O O O Hf Hf O Hf O O O O O O O O O O Hf O O O Hf O O O Hf O O O O O Hf O O O Hf O Hf O Hf Hf O Hf O O O O O Hf Hf O Hf Hf O O O Hf O Hf Hf O O Hf O O O Hf O Hf Hf O Dy O Dy Sr O Dy O Dy O Dy Dy O Sr O O O O O", "tags": "0000110001101111111110100001111010101101010011010100110011100000000011001221112122121221222111111121221122212212212212111222111122122112212221111111111111111111111", "positions_angstrom": [[4.75, 7.036, 8.568], [2.42, 5.132, 5.822], [0.911, 1.338, 6.087], [9.968, 1.146, 5.318], [8.039, 9.212, 10.613], [7.5, 5.812, 9.186], [4.015, 5.354, 6.2], [6.361, 6.863, 8.778], [9.177, 10.267, 5.751], [10.279, 8.414, 9.644], [4.984, 1.464, 12.147], [8.077, 5.046, 7.92], [4.024, 6.393, 14.698], [4.023, 0.96, 11.004], [6.892, 4.685, 10.202], [9.123, 7.973, 10.675], [3.116, 4.495, 10.188], [9.639, 7.758, 12.186], [4.546, 0.98, 9.432], [2.217, 8.572, 9.448], [1.742, 4.711, 9.311], [4.184, 5.686, 7.808], [3.134, 8.389, 10.761], [8.884, 2.545, 8.033], [4.571, 6.675, 5.411], [6.017, 2.934, 6.174], [1.333, 4.062, 6.415], [8.21, 0.316, 10.523], [2.808, 7.52, 12.115], [5.44, 4.854, 12.486], [3.629, 9.852, 11.245], [9.097, 10.41, 7.391], [9.359, 3.864, 13.31], [2.568, 8.235, 5.431], [6.602, 1.506, 15.594], [8.727, 3.839, 7.059], [10.016, 0.274, 14.017], [7.078, 1.033, 9.644], [7.56, 3.459, 5.97], [6.819, 5.145, 11.737], [10.188, 4.301, 6.422], [8.274, 0.896, 12.049], [1.618, 2.688, 5.581], [0.97, 7.788, 8.783], [1.214, 6.2, 8.988], [9.317, 1.365, 13.161], [4.386, 8.223, 7.507], [10.209, 2.661, 12.631], [6.209, 0.022, 7.426], [9.627, 0.749, 9.829], [0.701, 8.116, 7.249], [10.209, 9.089, 5.23], [0.85, 3.915, 10.461], [2.272, 3.496, 11.253], [6.171, 10.5, 5.796], [0.667, 1.459, 7.686], [8.671, 6.591, 9.945], [2.414, 4.082, 12.748], [4.346, 7.443, 10.108], [5.818, 1.536, 5.335], [7.659, 10.104, 5.221], [1.819, 3.884, 7.937], [4.148, 8.184, 5.885], [5.887, 1.155, 8.536], [1.2, 8.951, 5.944], [4.926, 4.071, 5.782], [9.696, 1.158, 8.277], [5.078, 9.391, 5.295], [10.053, 5.019, 14.162], [7.401, 2.906, 15.464], [1.77, 10.483, 5.956], [5.759, 2.565, 7.745], [1.389, 9.247, 17.917], [4.205, 2.445, 23.355], [0.204, 9.449, 21.767], [4.182, 4.205, 19.295], [2.658, 1.926, 11.082], [5.676, 9.296, 19.584], [6.87, 7.695, 22.252], [1.735, 5.839, 18.018], [4.207, 5.944, 23.354], [3.061, 0.696, 23.777], [6.068, 7.704, 17.196], [5.504, 7.694, 23.725], [6.992, 5.547, 18.043], [0.206, 5.947, 21.766], [5.455, 9.448, 21.768], [6.859, 7.732, 19.924], [0.252, 4.195, 23.721], [7.98, 2.445, 21.963], [7.983, 5.946, 21.961], [2.976, 4.21, 17.318], [4.318, 7.803, 19.288], [8.359, 6.5, 16.072], [1.408, 4.201, 20.24], [5.334, 5.989, 19.226], [1.661, 2.735, 18.079], [8.837, 9.521, 18.945], [8.311, 4.196, 23.774], [0.569, 5.951, 19.601], [5.452, 2.447, 21.768], [3.063, 7.696, 23.776], [4.004, 2.756, 16.355], [1.328, 7.723, 20.201], [0.201, 2.444, 21.764], [9.456, 2.444, 23.351], [3.06, 4.196, 23.779], [6.457, 7.337, 14.4], [5.502, 4.194, 23.724], [9.459, 9.444, 23.355], [6.332, 0.695, 20.232], [9.456, 5.944, 23.352], [0.254, 0.696, 23.724], [7.896, 3.793, 18.554], [1.62, 4.196, 22.251], [2.733, 9.446, 21.964], [2.016, 0.713, 17.782], [5.455, 5.945, 21.767], [3.955, 1.148, 18.759], [9.811, 4.469, 18.773], [8.937, 2.077, 19.204], [8.313, 0.697, 23.779], [4.207, 9.446, 23.353], [6.87, 0.696, 22.253], [6.212, 10.168, 17.818], [0.195, 9.252, 19.536], [8.031, 7.846, 17.69], [6.341, 2.426, 18.085], [2.73, 2.446, 21.966], [2.734, 5.944, 21.965], [5.197, 2.47, 19.742], [5.503, 0.697, 23.726], [1.619, 0.695, 22.249], [6.027, 6.152, 15.945], [8.47, 3.101, 16.655], [7.982, 9.446, 21.971], [1.621, 7.696, 22.25], [1.119, 0.664, 19.834], [8.312, 7.693, 23.778], [0.254, 7.697, 23.723], [6.869, 4.196, 22.25], [6.673, 4.089, 20.152], [5.013, 1.08, 16.9], [0.296, 2.644, 19.593], [0.783, 7.385, 15.292], [8.47, 6.881, 13.717], [0.137, 0.776, 16.986], [4.979, 7.036, 12.813], [4.46, 3.062, 13.771], [8.196, 4.632, 12.514], [0.116, 9.507, 15.662], [3.354, 10.479, 16.435], [10.475, 5.681, 16.465], [6.999, 6.748, 11.949], [1.994, 5.967, 13.883], [8.319, 0.686, 17.562], [4.458, 5.678, 17.301], [3.224, 7.823, 17.018], [1.871, 4.697, 15.72], [9.835, 7.142, 18.457], [6.521, 4.211, 15.184], [8.651, 9.225, 16.36], [8.449, 2.632, 14.133]]}, "structure_after_r2SCAN": {"cell_angstrom": [10.5, 10.5, 29.0], "elements": "Si O Si O O Si Si O Si O O O O Si O Si O O O O Si O Si O O Si Si Si O O O O Si O O Si O O O Si O O O Si O Si O O O O O O O Si Si O O O O O O O Si Si Si O Si O O Si O O O Hf O O O Hf Hf O Hf O O O O O O O O O O Hf O O O Hf O O O Hf O O O O O Hf O O O Hf O Hf O Hf Hf O Hf O O O O O Hf Hf O Hf Hf O O O Hf O Hf Hf O O Hf O O O Hf O Hf Hf O Dy O Dy Sr O Dy O Dy O Dy Dy O Sr O O O O O", "tags": "0000110001101111111110100001111010101101010011010100110011100000000011001221112122121221222111111121221122212212212212111222111122122112212221111111111111111111111", "positions_angstrom": [[4.75, 7.036, 8.568], [2.42, 5.132, 5.822], [0.911, 1.338, 6.087], [9.968, 1.146, 5.318], [7.987, 9.137, 10.473], [7.464, 5.773, 9.183], [4.015, 5.354, 6.2], [6.361, 6.863, 8.778], [9.177, 10.267, 5.751], [10.287, 8.33, 9.708], [4.972, 1.381, 12.119], [8.077, 5.046, 7.92], [3.82, 6.12, 14.595], [4.005, 0.912, 10.969], [6.796, 4.593, 10.097], [9.066, 7.914, 10.672], [3.061, 4.469, 10.207], [9.447, 7.728, 12.226], [4.532, 0.949, 9.407], [2.21, 8.606, 9.401], [1.712, 4.703, 9.302], [4.184, 5.686, 7.808], [3.078, 8.375, 10.738], [8.884, 2.545, 8.033], [4.571, 6.675, 5.411], [6.017, 2.934, 6.174], [1.333, 4.062, 6.415], [8.18, 0.239, 10.467], [2.672, 7.494, 12.056], [5.251, 4.669, 12.353], [3.58, 9.825, 11.23], [9.097, 10.41, 7.391], [9.164, 3.721, 13.241], [2.568, 8.235, 5.431], [6.322, 1.288, 15.449], [8.727, 3.839, 7.059], [9.955, 0.198, 13.994], [7.066, 1.035, 9.641], [7.56, 3.459, 5.97], [6.64, 4.978, 11.641], [10.188, 4.301, 6.422], [8.191, 0.716, 12.024], [1.618, 2.688, 5.581], [0.97, 7.788, 8.783], [1.229, 6.202, 8.991], [9.213, 1.242, 13.116], [4.386, 8.223, 7.507], [10.057, 2.556, 12.566], [6.209, 0.022, 7.426], [9.607, 0.713, 9.823], [0.701, 8.116, 7.249], [10.209, 9.089, 5.23], [0.789, 3.857, 10.391], [2.189, 3.438, 11.207], [6.171, 10.5, 5.796], [0.667, 1.459, 7.686], [8.636, 6.502, 9.991], [2.236, 3.988, 12.714], [4.289, 7.404, 10.102], [5.818, 1.536, 5.335], [7.659, 10.104, 5.221], [1.819, 3.884, 7.937], [4.148, 8.184, 5.885], [5.887, 1.155, 8.536], [1.2, 8.951, 5.944], [4.926, 4.071, 5.782], [9.696, 1.158, 8.277], [5.078, 9.391, 5.295], [9.84, 4.897, 14.079], [7.145, 2.677, 15.331], [1.77, 10.483, 5.956], [5.759, 2.565, 7.745], [1.064, 9.009, 17.809], [3.808, 2.169, 23.236], [-0.192, 9.172, 21.648], [3.857, 3.932, 19.162], [2.643, 1.888, 11.068], [5.369, 9.018, 19.444], [6.474, 7.418, 22.133], [1.417, 5.562, 17.953], [3.81, 5.667, 23.235], [2.665, 0.419, 23.658], [5.79, 7.448, 17.082], [5.107, 7.417, 23.605], [6.642, 5.255, 17.885], [-0.19, 5.671, 21.647], [5.058, 9.171, 21.649], [6.493, 7.421, 19.841], [-0.145, 3.918, 23.602], [7.584, 2.168, 21.844], [7.586, 5.669, 21.842], [2.681, 3.96, 17.24], [3.997, 7.553, 19.161], [8.12, 6.273, 15.952], [1.029, 3.923, 20.127], [5.029, 5.731, 19.106], [1.355, 2.478, 17.967], [8.476, 9.254, 18.806], [7.914, 3.919, 23.655], [0.207, 5.682, 19.498], [5.055, 2.17, 21.649], [2.666, 7.42, 23.657], [3.732, 2.537, 16.253], [0.951, 7.465, 20.084], [-0.195, 2.168, 21.645], [9.06, 2.168, 23.232], [2.664, 3.919, 23.66], [6.199, 7.129, 14.32], [5.106, 3.918, 23.605], [9.062, 9.168, 23.236], [5.985, 0.422, 20.105], [9.059, 5.668, 23.232], [-0.142, 0.42, 23.604], [7.561, 3.538, 18.429], [1.223, 3.919, 22.132], [2.336, 9.17, 21.845], [1.721, 0.466, 17.716], [5.058, 5.668, 21.648], [3.639, 0.884, 18.632], [9.464, 4.214, 18.652], [8.579, 1.82, 19.104], [7.916, 0.421, 23.66], [3.81, 9.169, 23.234], [6.473, 0.419, 22.134], [5.888, 9.913, 17.673], [-0.162, 8.996, 19.41], [7.756, 7.622, 17.488], [6.025, 2.141, 17.963], [2.333, 2.17, 21.847], [2.337, 5.668, 21.845], [4.873, 2.196, 19.616], [5.106, 0.42, 23.607], [1.222, 0.418, 22.13], [5.689, 5.906, 15.819], [8.166, 2.844, 16.561], [7.585, 9.169, 21.851], [1.225, 7.419, 22.131], [0.789, 0.395, 19.755], [7.916, 7.416, 23.659], [-0.143, 7.42, 23.603], [6.472, 3.919, 22.131], [6.322, 3.832, 20.029], [4.713, 0.835, 16.752], [-0.056, 2.365, 19.457], [0.612, 7.196, 15.302], [8.218, 6.713, 13.647], [-0.212, 0.539, 16.991], [4.778, 6.826, 12.708], [4.238, 2.918, 13.709], [7.992, 4.467, 12.451], [-0.108, 9.322, 15.588], [3.016, 10.259, 16.319], [10.218, 5.479, 16.379], [6.811, 6.581, 11.869], [1.768, 5.822, 13.847], [7.984, 0.451, 17.447], [4.128, 5.456, 17.199], [2.861, 7.563, 16.943], [1.626, 4.514, 15.625], [9.519, 6.896, 18.322], [6.27, 3.988, 15.051], [8.39, 9.009, 16.174], [8.272, 2.465, 14.056]]}, "notes_on_the_results": {"known_limit": "Where our DFT code holds a lanthanide's 4f shell in the core, it uses pslibrary's PAW files with an added f projector. That projector was set by agreement with VASP, so a repeat in VASP isn't wholly independent. "}, "run_times": ["melt and quench of 2 cells with the learned potential PET-MAD, 64 runs (163 atoms): 3,008 to 5,317 s each on 4 vCPUs (AMD EPYC, Intel Xeon).", "r²SCAN relaxation in our DFT code, 128 runs (163 atoms): 132 to 800 s each on 16 vCPUs (AMD EPYC, Intel Xeon).", "HSE06 single point in our DFT code, 4 runs (163 atoms): 485 to 1,202 s each on 16 vCPUs (AMD EPYC, Intel Xeon)."]}